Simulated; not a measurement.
{"property": "adsorption energy", "adsorbate": "CHF3", "adsorbate_name": "trifluoromethane", "adsorbate_formula": "CHF3", "surface": "bare MgO(100)", "series": ["Adsorption of the fluoromethanes on bare MgO(100), changing the number of F", "Adsorption of compounds of C on bare MgO(100), changing the ligands", "Adsorption of CHF3 on bare oxides, changing the oxide"], "definition": "The energy of the slab with one adsorbate, less those of the relaxed clean slab and the free adsorbate, so that a negative one means binding. It has no zero-point, thermal or spin–orbit term.", "method": "Plane-wave PAW DFT, with a dipole correction and Gaussian smearing of 0.01 eV, extrapolated to none. r²SCAN+rVV10 relaxed the slabs at a cutoff of 570 eV with the Γ point. rev-vdW-DF2, RPBE-D3, HSE06-D3 and ωB97M-V are self-consistent single points on those structures, at 510 eV (570 for ωB97M-V). D3 is the dftd3 library's, with zero damping for RPBE and Becke–Johnson damping for HSE06. The free adsorbate is in a box, at Γ. The DFT code's cutoffs are the middle of a smooth edge, and its single points have its search for lower electronic states. The slab's runs have no spin, and that with the adsorbate was tested for a magnetic state.", "slab": "The slab was cut from the bulk crystal, with 3 planes, of which the lowest is held. Its back is bare and relaxed. Its cell has 48 Mg and 48 O, and one adsorbate on one side, which is 0.71 per nm².", "search": "The learned potential PET-MAD with D3 and another learned potential proposed poses from 208 starts and 48 further moves. DFT took a few steps in 10 trials, and went on to relax 4. The search was for the whole molecule, and didn't look for its reactions, whose products may lie much lower. Starts were put in contact, so a barrier may lie between the gas and a structure here.", "known_errors": "Against 25 measured energies of small molecules on bare MgO, TiO₂ and ZnO, r²SCAN+rVV10 passed our check. It missed them by 0.12 eV on average (20% of their mean), always binding too strongly, and changes between like cases by 0.08 eV (23%). The other methods' errors in the energies were 9% in rev-vdW-DF2, 17% in RPBE-D3, 24% in HSE06-D3 and 19% in ωB97M-V. None of those adsorbates had F, so this case counts as unchecked. In 76 adsorptions of molecules on silicon and, less often, its oxide and nitride, mostly weak ones, the mean differences from our values corrected to CCSD(T) were 8% (0.05 eV) for r²SCAN+rVV10, 10% for rev-vdW-DF2, 12% for ωB97M-V, 15% for RPBE-D3 and 17% for HSE06-D3. In 70 random cases, two searches that were at least as thorough as this one differed by over 0.05 eV in five (by up to 1.2 eV, or about 50%), and in a sixth only one of them found a minimum with the molecule whole. So a lower structure is missed in a few per cent or more. In 25 cases, 1.3 to 2 times the area moved the energy by 0.02 eV on average (1%), and 0.19 at most. In 27 cases on nine crystalline faces, a slab half as thick again moved it by 0.01 eV on average (1%) and 0.08 at most, but on rutile TiO₂(110) the thickness moved it by up to 0.3 eV (12%).", "adsorption_energy_eV": {"r²SCAN+rVV10": -0.38, "rev-vdW-DF2": -0.23, "RPBE-D3": -0.23, "HSE06-D3": -0.33, "ωB97M-V": -0.35}, "agreement": "The 5 functionals agree on the sign. They span 0.15 eV, or 39% of r²SCAN+rVV10's value.", "in_r²SCAN+rVV10": {"geometry": {"about": "A bond here is a distance within 0.4 Å of the sum of two covalent radii, or 0.3 Å with H, and a partial one within about 0.7 Å.", "binding": "Its F is near enough to the surface's Mg for a long or partial bond.", "bonds_to_the_surface": {"adsorbate F (which had bonds to 1 C) to surface Mg (which had bonds to 5 O)": {"ang": [2.5], "bond_index_ICOBI": [0.04]}}, "height_of_its_lowest_F_over_the_outermost_Mg_and_O_ang": 2.47, "its_most_changed_bonds_free_and_adsorbed_ang": {"C–F": [[1.338, 1.351], [1.339, 1.35], [1.338, 1.33]], "C–H": [[1.091, 1.088]]}, "largest_move_in_the_slab_but_for_H_ang": {"Mg": 0.03}, "shortest_distance_to_its_periodic_images_ang": 9.68}, "parts_of_the_energy_eV": {"straining_the_slab": 0.02, "straining_the_adsorbate": 0.01, "joining_the_two_in_those_shapes": -0.41}, "rVV10's_term_within_the_whole_eV": -0.16, "bader_charges_e": {"net_on_the_adsorbate's_atoms": -0.06, "at_its_closest_bonds_before_and_after": {"adsorbate F (which had bonds to 1 C)": [-0.67, -0.7], "surface Mg (which had bonds to 5 O)": [1.74, 1.75]}}, "dipole_of_the_free_adsorbate_debye": 1.56, "shift_of_the_vacuum_level_on_adsorption_eV": 0.01, "vibrations": {"about": "Harmonic and unscaled. The slab is fixed. Modes against the surface are rough, and those under 100 cm⁻¹ aren't listed.", "free_per_cm": [3102, 1376, 1375, 1133, 1128, 1125, 696, 503, 503], "adsorbed_per_cm": [3144, 1386, 1316, 1146, 1097, 1071, 688, 508, 500, 118], "change_of_zero_point_energy_on_adsorption_eV": 0.02}, "other_relaxed_structures": [{"binding": "1 of its F is bonded to 1 Mg of the surface.", "closest_bonds": ["adsorbate F (which had bonds to 1 C) to surface Mg (which had bonds to 5 O), 2.35 Å"], "energy_from_the_same_zero_eV": -0.32}], "structure": {"about": "In Å, from the slab's nearest atom, with z along the outward normal.", "cell_ang": [[11.866, 0.0, 0.0], [0.0, 11.866, 0.0], [0.0, 0.0, 21.0]], "adsorbate": ["C -0.84 0.00 2.86", "H 0.17 0.00 2.47", "F -0.89 0.00 4.19", "F -1.51 -1.09 2.42", "F -1.51 1.09 2.43"], "nearest_atoms_of_the_slab": ["O 0.00 0.00 0.00", "Mg -1.50 -1.49 -0.04", "Mg -1.50 1.49 -0.04", "O -2.99 0.00 -0.05", "Mg 1.48 -1.49 -0.08", "Mg 1.48 1.49 -0.08", "O -2.98 -2.97 -0.03", "O -2.98 2.97 -0.03", "O -0.01 -2.97 -0.02", "O -0.01 2.97 -0.02", "O 2.95 0.00 -0.02", "Mg -4.46 -1.48 -0.07", "Mg -4.46 1.48 -0.07"]}}, "orbital_levels_from_the_vacuum_eV": {"about": "A thin slab's edges differ from a thick crystal's, and may be those of either face. An empty level within 1.2 eV of the vacuum is left out.", "r²SCAN+rVV10": {"clean_slab_over_the_whole_zone": {"highest_filled": -5.45, "lowest_empty": -1.36}, "free_adsorbate": {"highest_filled": -9.95}, "with_the_adsorbate_on_the_mesh": {"highest_filled": -5.46, "lowest_empty": -1.35, "shares_of_those_on_the_adsorbate": [0.0, 0.07]}}, "HSE06": {"clean_slab_over_the_whole_zone": {"highest_filled": -6.1, "lowest_empty": -1.22}, "free_adsorbate": {"highest_filled": -11.04}, "with_the_adsorbate_on_the_mesh": {"highest_filled": -6.13, "lowest_empty": -1.23, "shares_of_those_on_the_adsorbate": [0.0, 0.08]}}}, "runs_below": "They are those on the slab with its adsorbate, and any that ran out of memory. The references' had like inputs, and are left out with their warnings. The first steps were stopped after six on purpose, which the DFT code can call a failure.", "run_times": ["relaxations with a learned potential, and not DFT (101 atoms): 18 s on one shared H100.", "search for poses with the learned potential PET-MAD-S 1.6.0 and D3 (101 atoms): 1,003 s on 16 vCPUs (AMD EPYC).", "r²SCAN+rVV10 first steps from several poses in the DFT code, 3 runs (101 atoms): 97 to 317 s each on 8 vCPUs (AMD EPYC, Intel Xeon).", "r²SCAN+rVV10 relaxation, 2 runs (101 atoms): 24 to 172 s each on 8 vCPUs (AMD EPYC, Intel Xeon).", "r²SCAN+rVV10 forces at displaced structures, for vibrations, in the DFT code (101 atoms): 714 s on 8 vCPUs (AMD EPYC).", "r²SCAN+rVV10 single point, 2 runs (101 atoms): 88 to 312 s each on 8 vCPUs (AMD EPYC, Intel Xeon).", "rev-vdW-DF2 and RPBE single points (101 atoms): 61 s on 8 vCPUs (Intel Xeon).", "HSE06 single point (101 atoms): 297 s on 8 vCPUs (AMD EPYC).", "ωB97M-V single point (101 atoms): 790 s on 8 vCPUs (AMD EPYC)."]}